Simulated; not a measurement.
{"formula": "AlP", "space_group": "F-43m", "property": "the electronic and static permittivities, Born charges and optical vibrations at Γ", "method": {"name": "the dielectric response, starting from the crystal as relaxed in PBE0", "program": "our DFT code", "run_in": "PBE0", "by_quantity": ["birefringence: PBE0, of the electrons alone, at long wavelengths; in size", "refractive index: PBE0, of the electrons alone, at long wavelengths"], "in_general": "Perturbation theory gives the electronic permittivity and, except in most magnets, the Born charges. Where it can't take the ground state's functional, another stands in. Harmonic vibrations give the ions' part. Against measurements, r²SCAN's electronic permittivity was typically 5% off (HSE06's 2%), at worst 31% high or 66% low, and the top frequency 3%. Across 120 crystals, r²SCAN's static permittivity was typically 4% off below 20, and 21% above. Our DFT code gives the electrons' response and force constants. A repeat uses VASP. Our own scripts take slopes where runs give only forces or Berry phases, impose symmetry and sum rules, find the modes, and apply Gonze and Lee's formulas.", "caveats": ["Our DFT code calculated the response to a field and the vibrations at Γ by perturbation theory in PBE0, for the relaxed crystal. The field's k-mesh was a little too coarse. So the response is corrected by two thirds of the change that r²SCAN shows from that mesh to a converged one, since HSE06's electronic permittivity changed by about that share in our tests."]}, "structure": {"cell": {"a": 5.476}, "sites": [["Al", "4a", 0, 0, 0], ["P", "4c", 0.25, 0.25, 0.25]], "relaxed_in": "PBE0", "starting_structure": "a measured one from the Crystallography Open Database"}, "values": {"electronic_permittivity": 7.11, "static_permittivity": 9.3, "refractive_index": 2.666, "birefringence": 0, "lowest_optical_vibration_at_Γ_in_cm⁻¹": 444, "highest_vibration_at_Γ_without_the_longitudinal_shift_in_cm⁻¹": 444, "highest_vibration_at_Γ_with_the_longitudinal_shift_in_cm⁻¹": 507}, "notes_on_the_results": {"notes": ["Our DFT code calculated the response to a field and the vibrations at Γ by perturbation theory in PBE0, for the relaxed crystal. The field's k-mesh was a little too coarse. So the response is corrected by two thirds of the change that r²SCAN shows from that mesh to a converged one, since HSE06's electronic permittivity changed by about that share in our tests. Uncorrected, its mean is 6.96.", "Electronic permittivity ε∞, with the ions held: 7.11. Well below the gap and above the vibrations, the mean gives a refractive index of 2.666.", "Born charges in e, as means over directions: Al +2.26, P −2.26.", "Static permittivity, with the ions free and the cell held: 9.25. The ions' part comes from the vibration at 444 cm⁻¹, whose kinetic energy is 53% Al and 47% P.", "Optical vibrations at Γ, without the longitudinal shift, in cm⁻¹: 444* (×3). Those marked * are infrared-active. With the field that a long polar wave brings, the highest frequency in any direction is 507 cm⁻¹."]}, "run_times": {"this_calculation": ["Our DFT code, PBE0 DFPT Γ-point phonons with their ground state (2 atoms, 6×6×6 k-mesh): 15 s on 16 vCPUs (Intel Xeon).", "Our DFT code, PBE0 single point (2 atoms, 4×4×4 k-mesh): 1 s on 16 vCPUs (Intel Xeon).", "Our DFT code, PBE0 DFPT permittivity and Born charges with their ground state, 2 runs (2 atoms): 3 s (4×4×4 k-mesh) and 9 s (6×6×6 k-mesh) on 16 vCPUs (Intel Xeon).", "Our DFT code, r²SCAN DFPT permittivity and Born charges with their ground state, 2 runs (2 atoms, 6×6×6 k-mesh): 2 s and 7 s (6×6×6 k-mesh for the field's response in a reduced basis) on 4 vCPUs (Intel Xeon).", "Together these used 8.1 vCPU-minutes."]}}